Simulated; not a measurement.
{"series": "Guests put into the same voids of amorphous Ru₅₀Ti₅₀, in which only the guest changes", "guest": "Bi", "host": "amorphous Ru₅₀Ti₅₀", "what": "One extra Bi atom, put in turn into each cell's roomiest void and the roomiest that lies 4.5 Å or more from that, and the lowest way that was found out of the place in which it comes to rest. That can be the site of a host atom, which it has pushed away. These are single hops, often uphill or with neighbours moving too, and not a path across the film.", "method": "Plane-wave PAW DFT in our DFT code, in neutral cells at the host's own lattice, with a Gaussian smearing of 0.1 eV and no vibrational terms. r²SCAN relaxed the atoms to about 0.025 eV/Å, and ran climbing-image elastic bands to 0.06, at the one k-point (¼, ¼, ¼) and without the program's default test that a top has only one unstable direction. Its energies are single points with a search for lower electronic states, on a shifted 2×2×2 mesh, with a smooth cutoff centred on 510 eV, and are extrapolated to no smearing. PBEsol and RPBE have the same structures, scaled to the host's volume in that functional, with no relaxation or search of their own, so a very low barrier can come out negative. They start from r²SCAN's state, or for a foreign guest from V to Ni afresh, with a moment on it.", "search": "The learned potential PET-MAD-S 1.6 let the guest fall, up to six times, to any lower state that it found within 2 Å or behind a barrier under 0.3 eV. It then pulled it in up to 16 directions until it rested in a well 2 Å or more away, and relaxed up to six of those paths. r²SCAN ran up to four of the lowest. From r²SCAN's start, another learned potential then made bands to up to 32 points around the guest, and r²SCAN ran up to three of the lowest. Where r²SCAN met a lower start, both searches proposed again from there, for up to six rounds in all. r²SCAN's lowest band from the last start that moves the guest 1.8 Å or more is given, with any that ends in a well preferred. In 1 of the voids a like guest's result pointed to a much lower path or site, so its path, or its whole structure with this guest in its place, was tried too, with more rounds from any lower start. ", "definitions": "The solution energy is the cell's with the guest, less the host's and that of an atom of the guest's element. Where the host relaxed to a lower state once the guest was taken out, that state is the reference (host_settled_by_eV). The barrier is the path's top over its start, and the top over the element is the sum of those two. Any settling of the glass along the path counts in its top and end. An element's reference is its crystal, relaxed in each functional: rhombohedral Bi. A rate is (kT/h) exp(−barrier/kT), with that prefactor assumed, for a guest that is already at the start. It ignores the hop back, and so is no rate of diffusion. Neighbours lie within 0.45 Å of the sum of the two covalent radii. Charges and volumes are Bader's, and are null where the program warned of unstable basins at or beside the guest, and for Be, whose charges proved erratic. Moments are Hirshfeld's, and in a host that is otherwise no magnet a small one on the cell alone may be an artefact. atoms_near lists those within 3.6 Å of the guest, by their x, y and z from it in Å. band is at the one k-point, and gives each image's distance of the guest from its start in Å, and its energy in eV. Of the other bands, an unfinished one was usually stopped as too high, so its top is no saddle, and one to no well ends under 0.05 eV below its top. band's_warnings are the program's own codes. estimated_change_at_a_relaxed_volume_eV comes from the pressures and the bulk modulus, and isn't included in any value.", "lab_check": "This missed its check. In 16 scored cases in glasses of metals alone, the main method's mean barrier was on average 48% from the measured activation energy of diffusion (Hahn et al., 1987; Dörner and Mehrer, 1991; Sharma et al., 1994; Faupel et al., 2003; Rigoni et al., 2024), and too low in all, where our mark was 20%. So these single hops' barriers and rates shouldn't be taken for those of long-range diffusion. Changes between guests in one glass were off by a mean of 0.18 eV, or 65% of their measured size, and 8 of the 8 over 0.3 eV had the right sign. Ag's mean barrier in CuZr was 32% over a doubtful measurement that we had set aside beforehand. No solution energy was checked.", "known_errors": "Sites differ, so in nitrides and carbides a case's mean solution energy has a standard error of about 0.24 eV (34% of its typical size), and its mean barrier one of 0.23 eV (18%). In other hosts those are 0.16 eV (26%) and 0.18 eV (16%). A missed path leaves a barrier too high, and a missed site leaves a solution energy too high and usually its barrier too low. A settling of the glass that no run exposed counts as binding, and leaves a solution energy too low. The later rounds of the search lowered the first round's top by over 0.1 eV in 161 of 791 voids. In 5% of hops the motion across the top is chiefly the host's, so the barrier of the guest's own step may differ. In 15 cases, a search twice as hard from another seed moved 90 solution energies by a mean of 0.24 eV (31% of their mean size): 22 down and 14 up by over 0.1 eV, and at worst by 2.0. It moved 88 barriers by a mean of 0.29 eV (22% of their mean size): 22 down and 24 up by over 0.1 eV, and at worst by 2.5. It moved those 15 cases' mean barriers by a mean of 0.16 eV (12% of their mean size). Going from the one k-point to the mesh moved 1309 barriers of voids and vacancies by a mean of 0.05 eV (5% of their mean size), and a 3×3×3 mesh then moved 16 voids' barriers by a mean of 0.02 eV (1% of their mean size). VASP's r²SCAN, on the same structures, differed from 23 barriers by a mean of 0.005 eV (0.5% of their mean size). The test of a top's order left 13 voids' barriers unchanged, 12 of them in metallic glasses. Three more, in trial cells of nitrides, gave no comparison, as the repeat found a lower start. No larger cell was tried.", "the_host": {"cells": "3 periodic cells with no surface, chosen from four or five for a low energy and no strong Bragg peak, though so small a cell can be partly ordered or demixed. Learned potentials quenched them from the melt (NEP89, under 1 GPa, at about 100 K/ps; PET-MAD-S 1.6 at about 100 and 2000 K/ps). The learned PET-MAD-S 1.6 annealed each briefly and kept whichever of 510 or more local disturbances, swaps of unlike atoms among them, lowered it, and r²SCAN relaxed it to about zero stress. Such a glass can still settle further, and a deposited film can be more porous, less pure or crystalline.", "atoms_in_a_cell": {"Ru": 50, "Ti": 50}, "in_r²SCAN_without_spin": {"density_g_cm3": 8.17, "one_cell's_rough_bulk_modulus_GPa": 200, "states_at_the_Fermi_level_per_eV_and_atom": 0.7, "mean_Bader_charges_e": {"Ru": -1.29, "Ti": 1.29}}}, "over_the_voids": {"solution_energy_eV": {"count": 5, "mean": {"r²SCAN": 1.27, "PBEsol": 0.93, "RPBE": 1.24}, "r²SCAN's_range": [0.26, 2.16], "r²SCAN's_standard_error": 0.41, "methods'_agreement_beyond_0.05_eV": {"on_each_member's_sign": {"agree": 3, "disagree": 1, "too_close_to_tell": 1}, "on_each_pair's_order": {"agree": 8, "disagree": 1, "too_close_to_tell": 1}}}, "barrier_eV": {"count": 5, "mean": {"r²SCAN": 0.91, "PBEsol": 0.97, "RPBE": 0.86}, "r²SCAN's_range": [0.51, 1.39], "r²SCAN's_standard_error": 0.15, "methods'_agreement_beyond_0.05_eV": {"on_each_member's_sign": {"agree": 5, "disagree": 0}, "on_each_pair's_order": {"agree": 9, "disagree": 0, "too_close_to_tell": 1}}}, "top_over_the_element_eV": {"count": 5, "mean": {"r²SCAN": 2.18, "PBEsol": 1.9, "RPBE": 2.1}, "r²SCAN's_range": [0.8, 2.96], "r²SCAN's_standard_error": 0.42, "methods'_agreement_beyond_0.05_eV": {"on_each_member's_sign": {"agree": 5, "disagree": 0}, "on_each_pair's_order": {"agree": 9, "disagree": 0, "too_close_to_tell": 1}}}}, "voids": [{"cell": 1, "solution_energy_eV": {"r²SCAN": 1.88, "PBEsol": 1.37, "RPBE": 1.73}, "barrier_eV": {"r²SCAN": 1.09, "PBEsol": 1.25, "RPBE": 1.04}, "top_over_the_element_eV": {"r²SCAN": 2.96, "PBEsol": 2.62, "RPBE": 2.76}, "end_over_start_eV": {"r²SCAN": 0.57, "PBEsol": 0.82, "RPBE": 0.55}, "log10_of_the_hop's_rate_per_s": {"100 °C": {"r²SCAN": -1.8, "PBEsol": -4.0, "RPBE": -1.1, "spread": 2.9}, "400 °C": {"r²SCAN": 5.0, "PBEsol": 3.8, "RPBE": 5.4, "spread": 1.6}}, "in_r²SCAN": {"start's_distance_from_the_void_Å": 0.5, "at_the_start": {"neighbours": {"Ru": {"count": 6, "shortest_Å": 2.64, "mean_Å": 2.79}, "Ti": {"count": 6, "shortest_Å": 2.71, "mean_Å": 2.95}}, "charge_e": -0.32, "volume_Å³": 20.6, "moment_μB": 0.0, "cell's_moment_μB": 0.4, "atoms_near": "Ru -1.68 -1.17 -1.67; Ti 1.48 0.08 2.27; Ru -1.04 0.76 2.42; Ru 2.52 -1.11 -0.14; Ti -1.26 2.06 -1.34; Ti 1.21 -0.91 -2.40; Ru 1.45 1.61 -1.84; Ru 1.15 2.49 0.83; Ti -1.72 -1.88 1.31; Ru 0.27 -2.81 -0.68; Ti -3.04 0.39 0.16; Ti 1.14 -2.69 1.78; Ru -1.82 2.78 0.88; Ti 3.36 1.30 0.06"}, "host_atoms_displaced_over_1_Å_at_the_start": {"Ru": 2, "Ti": 1}, "rise_in_the_cell's_pressure_on_insertion_GPa": 2.58, "estimated_change_at_a_relaxed_volume_eV": {"solution_energy": -0.15, "barrier": -0.08}, "at_the_top": {"neighbours": {"Ru": {"count": 4, "shortest_Å": 2.62, "mean_Å": 2.79}, "Ti": {"count": 6, "shortest_Å": 2.65, "mean_Å": 2.88}}, "charge_e": -0.52, "volume_Å³": 23.2, "moment_μB": 0.0, "cell's_moment_μB": 0.7, "atoms_near": "Ru -1.15 0.04 -2.35; Ti -1.67 -0.85 1.87; Ru 2.74 0.02 -0.04; Ti 1.56 0.23 -2.34; Ru 1.27 -2.36 -0.93; Ti 1.47 -1.71 1.80; Ti 1.68 1.18 2.07; Ru -0.74 1.70 2.31; Ti -0.45 2.75 -1.04; Ti -2.67 1.44 0.28; Ru -1.79 -2.72 -1.22"}, "moving_most_across_the_top": "the guest", "at_the_end": {"neighbours": {"Ru": {"count": 5, "shortest_Å": 2.65, "mean_Å": 2.82}, "Ti": {"count": 6, "shortest_Å": 2.64, "mean_Å": 3.01}}, "charge_e": -0.37, "volume_Å³": 23.0, "moment_μB": 0.0}, "jump_Å": 2.52, "neighbours_left_behind": 6, "other_atoms_that_moved_over_1_Å": ["Ti 1.6", "Ru 1.3", "Ru 1.0", "Ti 1.0"], "band": [[0.0, 0.0], [0.2, 0.11], [0.3, 0.33], [0.6, 0.87], [1.1, 1.13], [1.3, 1.05], [1.6, 0.93], [1.7, 0.92], [2.2, 0.77], [2.4, 0.7], [2.5, 0.6]], "other_bands'_tops_eV": ["1.13", "1.40 (unfinished)", "1.51 (unfinished)", "1.59 (unfinished)", "1.85 (unfinished)", "1.87 (unfinished)"], "moved_with_spin": false, "rise_in_the_cell's_pressure_from_start_to_top_GPa": 0.57}}, {"cell": 1, "took_the_site_of_a_host_atom": "Ti", "solution_energy_eV": {"r²SCAN": 2.16, "PBEsol": 1.85, "RPBE": 2.09}, "barrier_eV": {"r²SCAN": 0.78, "PBEsol": 0.84, "RPBE": 0.72}, "top_over_the_element_eV": {"r²SCAN": 2.94, "PBEsol": 2.69, "RPBE": 2.81}, "end_over_start_eV": {"r²SCAN": -1.31, "PBEsol": -1.1, "RPBE": -1.17}, "log10_of_the_hop's_rate_per_s": {"100 °C": {"r²SCAN": 2.3, "PBEsol": 1.6, "RPBE": 3.1, "spread": 1.5}, "400 °C": {"r²SCAN": 7.3, "PBEsol": 6.9, "RPBE": 7.7, "spread": 0.8}}, "in_r²SCAN": {"start's_distance_from_the_void_Å": 1.9, "at_the_start": {"neighbours": {"Ru": {"count": 7, "shortest_Å": 2.67, "mean_Å": 2.93}, "Ti": {"count": 6, "shortest_Å": 2.68, "mean_Å": 2.97}}, "charge_e": -0.34, "volume_Å³": 21.8, "moment_μB": 0.0, "atoms_near": "Ru -2.56 0.65 -0.43; Ti 1.65 2.11 -0.12; Ru 0.94 -2.28 1.15; Ru 1.20 0.23 -2.49; Ru 0.50 1.12 2.49; Ti -1.80 -1.86 -1.22; Ti -1.47 -1.34 2.17; Ti 1.33 -2.24 -1.55; Ru -0.98 2.92 0.29; Ti 2.59 -0.28 1.74; Ti -1.96 1.47 2.02; Ru -0.76 2.14 -2.26; Ru 3.09 -0.86 -0.55"}, "host_atoms_displaced_over_1_Å_at_the_start": {"Ti": 2}, "rise_in_the_cell's_pressure_on_insertion_GPa": 2.87, "estimated_change_at_a_relaxed_volume_eV": {"solution_energy": -0.19, "barrier": -0.11}, "at_the_top": {"neighbours": {"Ru": {"count": 3, "shortest_Å": 2.68, "mean_Å": 2.72}, "Ti": {"count": 9, "shortest_Å": 2.78, "mean_Å": 3.06}}, "charge_e": -0.68, "volume_Å³": 24.7, "moment_μB": 0.0, "atoms_near": "Ru 1.67 -2.02 0.58; Ru 0.90 1.76 1.87; Ru -2.06 1.35 -1.21; Ti 1.46 2.12 -1.03; Ti -1.40 -1.25 -2.07; Ti -1.39 -1.18 2.19; Ti -1.59 2.05 1.42; Ti 1.67 -1.61 -2.03; Ti 2.93 0.26 1.09; Ti -0.42 -3.17 -0.16; Ti -3.33 -0.40 0.04; Ti 1.26 -0.90 3.01; Ru 1.54 0.71 -3.17"}, "moving_most_across_the_top": "the guest", "at_the_end": {"neighbours": {"Ru": {"count": 5, "shortest_Å": 2.72, "mean_Å": 2.9}, "Ti": {"count": 9, "shortest_Å": 2.81, "mean_Å": 3.07}}, "charge_e": -0.48, "volume_Å³": 23.5, "moment_μB": 0.0}, "jump_Å": 2.63, "neighbours_left_behind": 6, "other_atoms_that_moved_over_1_Å": ["Ti 2.6", "Ti 2.3", "Ti 2.1", "Ru 1.1"], "band": [[0.0, 0.0], [0.4, 0.43], [1.0, 0.87], [1.4, 0.77], [1.6, 0.67], [1.8, 0.28], [2.0, -0.03], [2.4, -0.53], [2.6, -1.09], [2.6, -1.07], [2.6, -1.27]], "other_bands'_tops_eV": ["0.87", "0.87", "1.26", "1.85 (unfinished)", "3.34 (unfinished)"], "moved_with_spin": false, "rise_in_the_cell's_pressure_from_start_to_top_GPa": 0.75}}, {"cell": 2, "doubts": ["Some of these results are doubtful; see the notes after them."], "solution_energy_eV": {"r²SCAN": 0.26, "PBEsol": -0.06, "RPBE": 0.25}, "barrier_eV": {"r²SCAN": 1.39, "PBEsol": 1.39, "RPBE": 1.36}, "top_over_the_element_eV": {"r²SCAN": 1.65, "PBEsol": 1.33, "RPBE": 1.61}, "end_over_start_eV": {"r²SCAN": 0.78, "PBEsol": 0.64, "RPBE": 0.74}, "log10_of_the_hop's_rate_per_s": {"100 °C": {"r²SCAN": -5.9, "PBEsol": -5.9, "RPBE": -5.5, "spread": 0.4}, "400 °C": {"r²SCAN": 2.7, "PBEsol": 2.7, "RPBE": 3.0, "spread": 0.3}}, "in_r²SCAN": {"start's_distance_from_the_void_Å": 1.1, "at_the_start": {"neighbours": {"Ru": {"count": 6, "shortest_Å": 2.64, "mean_Å": 2.8}, "Ti": {"count": 6, "shortest_Å": 2.67, "mean_Å": 3.03}}, "charge_e": -0.46, "volume_Å³": 22.8, "moment_μB": 0.0, "atoms_near": "Ru -1.84 1.71 0.80; Ti 0.54 -2.35 -1.15; Ru 1.56 0.18 -2.17; Ti -1.28 -0.53 2.31; Ru 2.32 1.52 -0.06; Ru -0.37 2.21 -1.74; Ru 0.90 1.34 2.41; Ru -1.02 -0.78 -2.70; Ti -2.79 -1.20 -0.10; Ti 1.55 -1.67 2.10; Ti 0.37 3.08 0.66; Ti 3.40 -0.90 -0.20"}, "host_atoms_displaced_over_1_Å_at_the_start": {"Ru": 1}, "rise_in_the_cell's_pressure_on_insertion_GPa": 2.79, "estimated_change_at_a_relaxed_volume_eV": {"solution_energy": -0.19, "barrier": 0.04}, "at_the_top": {"neighbours": {"Ru": {"count": 7, "shortest_Å": 2.63, "mean_Å": 2.81}, "Ti": {"count": 6, "shortest_Å": 2.7, "mean_Å": 3.14}}, "charge_e": -0.17, "volume_Å³": 20.8, "moment_μB": 0.0, "atoms_near": "Ru 1.24 2.31 -0.27; Ru -0.64 1.20 -2.26; Ti -0.19 -1.22 2.40; Ti -1.92 -1.51 -1.28; Ru -0.25 -2.76 0.42; Ru 0.65 -1.54 -2.25; Ru 1.82 0.79 1.99; Ru -0.79 1.87 2.10; Ru -2.78 1.23 -0.37; Ti 3.04 0.45 -0.56; Ti -2.77 -0.04 1.77; Ti -1.12 3.29 -0.01; Ti 2.27 -2.61 -0.54; Ru 2.08 -2.02 2.00"}, "moving_most_across_the_top": "Ru, 5.5 Å from the guest", "at_the_end": {"neighbours": {"Ru": {"count": 7, "shortest_Å": 2.61, "mean_Å": 2.82}, "Ti": {"count": 5, "shortest_Å": 2.78, "mean_Å": 2.98}}, "charge_e": -0.15, "volume_Å³": 20.8, "moment_μB": 0.0}, "jump_Å": 3.25, "neighbours_left_behind": 7, "other_atoms_that_moved_over_1_Å": ["Ti 2.5", "Ru 2.4", "Ru 2.3", "Ru 2.3", "Ru 1.6", "Ti 1.1"], "band": [[0.0, 0.0], [0.1, 0.26], [0.7, 1.01], [1.6, 1.26], [1.8, 1.27], [1.8, 1.24], [1.9, 1.16], [2.1, 1.28], [2.3, 1.03], [2.7, 0.86], [3.2, 0.76]], "other_bands'_tops_eV": ["1.43 (unfinished)", "1.69 (unfinished)", "1.72 (unfinished)", "1.76 (unfinished)"], "moved_with_spin": false, "rise_in_the_cell's_pressure_from_start_to_top_GPa": -0.34}, "notes_on_the_results": {"doubts": ["The motion across the top is chiefly that of other atoms, so the barrier of the hopping atom's own step may differ."]}}, {"cell": 2, "no_barrier": "The cell has largely crystallised around this guest, so this place gives no value."}, {"cell": 3, "took_the_site_of_a_host_atom": "Ti", "solution_energy_eV": {"r²SCAN": 0.29, "PBEsol": 0.02, "RPBE": 0.4}, "barrier_eV": {"r²SCAN": 0.51, "PBEsol": 0.61, "RPBE": 0.47}, "top_over_the_element_eV": {"r²SCAN": 0.8, "PBEsol": 0.63, "RPBE": 0.87}, "end_over_start_eV": {"r²SCAN": 0.3, "PBEsol": 0.52, "RPBE": 0.26}, "log10_of_the_hop's_rate_per_s": {"100 °C": {"r²SCAN": 6.0, "PBEsol": 4.7, "RPBE": 6.6, "spread": 1.9}, "400 °C": {"r²SCAN": 9.3, "PBEsol": 8.6, "RPBE": 9.6, "spread": 1.0}}, "in_r²SCAN": {"start's_distance_from_the_void_Å": 1.6, "at_the_start": {"neighbours": {"Ru": {"count": 3, "shortest_Å": 2.67, "mean_Å": 2.76}, "Ti": {"count": 8, "shortest_Å": 2.72, "mean_Å": 3.05}}, "charge_e": -0.73, "volume_Å³": 25.6, "moment_μB": 0.0, "atoms_near": "Ru -0.26 -2.33 1.27; Ti 2.30 -0.37 -1.41; Ti -0.31 2.16 1.76; Ru 0.02 0.56 -2.75; Ru 1.36 2.35 -0.75; Ti -2.42 1.36 -0.67; Ti -1.77 -1.59 -1.80; Ti -2.64 -0.56 1.36; Ti 1.36 -0.93 2.71; Ti 2.91 1.27 1.23; Ti 1.29 -3.10 -0.79"}, "host_atoms_displaced_over_1_Å_at_the_start": {"Ru": 1, "Ti": 4}, "rise_in_the_cell's_pressure_on_insertion_GPa": 2.42, "estimated_change_at_a_relaxed_volume_eV": {"solution_energy": -0.14, "barrier": -0.06}, "at_the_top": {"neighbours": {"Ru": {"count": 2, "shortest_Å": 2.57, "mean_Å": 2.7}, "Ti": {"count": 7, "shortest_Å": 2.7, "mean_Å": 2.9}}, "charge_e": -0.85, "volume_Å³": 26.0, "moment_μB": 0.0, "atoms_near": "Ru 1.19 -2.26 0.32; Ti -1.39 1.87 -1.37; Ti -2.73 0.15 0.39; Ti 0.72 2.50 0.97; Ru -0.85 0.07 2.70; Ti 2.37 -0.08 -1.68; Ti -1.56 -2.60 0.02; Ti 2.10 -0.72 2.09; Ti -1.10 -1.21 -2.59; Ru 2.03 2.63 -1.35"}, "moving_most_across_the_top": "the guest", "at_the_end": {"neighbours": {"Ru": {"count": 4, "shortest_Å": 2.66, "mean_Å": 2.88}, "Ti": {"count": 8, "shortest_Å": 2.82, "mean_Å": 3.08}}, "charge_e": -0.48, "volume_Å³": 24.9, "moment_μB": 0.0}, "jump_Å": 2.49, "neighbours_left_behind": 6, "other_atoms_that_moved_over_1_Å": ["Ti 1.4", "Ti 1.4", "Ti 1.1", "Ru 1.1", "Ru 1.1"], "band": [[0.0, 0.0], [0.1, 0.13], [0.3, 0.47], [0.7, 0.5], [1.1, 0.58], [1.4, 0.52], [1.6, 0.49], [1.8, 0.51], [2.1, 0.44], [2.2, 0.36], [2.5, 0.25]], "other_bands'_tops_eV": ["0.85", "0.76 (unfinished)", "2.32 (unfinished)", "2.37 (unfinished)"], "moved_with_spin": false, "rise_in_the_cell's_pressure_from_start_to_top_GPa": 0.5}}, {"cell": 3, "took_the_site_of_a_host_atom": "Ti", "solution_energy_eV": {"r²SCAN": 1.75, "PBEsol": 1.49, "RPBE": 1.7}, "barrier_eV": {"r²SCAN": 0.77, "PBEsol": 0.74, "RPBE": 0.72}, "top_over_the_element_eV": {"r²SCAN": 2.52, "PBEsol": 2.23, "RPBE": 2.43}, "end_over_start_eV": {"r²SCAN": 0.3, "PBEsol": 0.33, "RPBE": 0.29}, "log10_of_the_hop's_rate_per_s": {"100 °C": {"r²SCAN": 2.5, "PBEsol": 2.9, "RPBE": 3.1, "spread": 0.6}, "400 °C": {"r²SCAN": 7.4, "PBEsol": 7.6, "RPBE": 7.7, "spread": 0.3}}, "host_settled_by_eV": {"r²SCAN": 0.29}, "in_r²SCAN": {"start's_distance_from_the_void_Å": 1.2, "at_the_start": {"neighbours": {"Ru": {"count": 6, "shortest_Å": 2.72, "mean_Å": 2.86}, "Ti": {"count": 6, "shortest_Å": 2.72, "mean_Å": 2.88}}, "charge_e": -0.41, "volume_Å³": 21.6, "moment_μB": 0.0, "atoms_near": "Ti 2.28 -0.19 -1.47; Ru -0.31 2.70 -0.06; Ru -2.52 0.85 0.61; Ru 1.11 -2.48 -0.69; Ru 2.46 -0.41 1.29; Ti -0.18 1.42 2.42; Ru 0.36 1.35 -2.47; Ti -2.35 -1.59 -0.18; Ti 0.31 -2.14 1.89; Ti -1.96 1.22 -1.75; Ti -0.23 -1.37 -2.79; Ru -1.74 -1.16 2.50; Ru 2.36 2.46 -1.11; Ru 2.00 2.52 1.61"}, "host_atoms_displaced_over_1_Å_at_the_start": {"Ru": 1, "Ti": 1}, "rise_in_the_cell's_pressure_on_insertion_GPa": 2.89, "estimated_change_at_a_relaxed_volume_eV": {"solution_energy": -0.17, "barrier": 0.01}, "at_the_top": {"neighbours": {"Ru": {"count": 7, "shortest_Å": 2.65, "mean_Å": 3.01}, "Ti": {"count": 6, "shortest_Å": 2.67, "mean_Å": 2.87}}, "charge_e": -0.44, "volume_Å³": 22.5, "moment_μB": 0.0, "atoms_near": "Ru -1.99 1.47 0.94; Ti 2.51 0.74 -0.54; Ti -2.45 -1.06 0.61; Ru 2.01 -1.87 -0.30; Ti -1.32 2.15 -1.34; Ti 0.37 -1.37 -2.50; Ti 1.11 -1.35 2.32; Ru -0.69 -2.81 0.57; Ru 0.97 1.92 -2.23; Ru -1.13 -0.51 2.84; Ru 0.46 3.12 0.30; Ti 0.49 1.85 2.57; Ru -2.23 -1.06 -2.23"}, "moving_most_across_the_top": "the guest", "at_the_end": {"neighbours": {"Ru": {"count": 5, "shortest_Å": 2.59, "mean_Å": 2.76}, "Ti": {"count": 6, "shortest_Å": 2.79, "mean_Å": 2.99}}, "charge_e": -0.27, "volume_Å³": 22.1, "moment_μB": 0.0}, "jump_Å": 1.83, "neighbours_left_behind": 4, "other_atoms_that_moved_over_1_Å": ["Ti 1.9", "Ti 1.3"], "band": [[0.0, 0.0], [0.1, 0.14], [0.3, 0.37], [0.6, 0.69], [1.0], [1.4, 0.74], [1.6, 0.54], [1.7, 0.62], [1.7, 0.44], [1.7, 0.37], [1.8, 0.35]], "other_bands'_tops_eV": ["0.96", "0.96", "0.96", "1.54 (unfinished)", "1.57 (unfinished)"], "moved_with_spin": false, "rise_in_the_cell's_pressure_from_start_to_top_GPa": -0.08}}], "run_times": ["a search for paths on the learned potential PET-MAD-S 1.6 (101 atoms): 4,438 s on 16 vCPUs (Intel Xeon).", "r²SCAN relaxations and elastic bands in our DFT code, for a guest in a void, 15 runs (101 atoms): 34 to 144 s each on one H100.", "searches for saddles and their ends with a learned potential, and not DFT, 7 runs (101 atoms): 30 to 99 s each on one shared H100.", "a search for paths on the learned potential PET-MAD-S 1.6 (101 atoms): 1,158 s on 4 vCPUs (AMD EPYC).", "searches for lower electronic states, and single points in r²SCAN, PBEsol and RPBE, in our DFT code, 9 runs (100 to 101 atoms): 38 to 153 s each on one H100.", "r²SCAN relaxation of an element's crystal in our DFT code (2 atoms): 18 s on 8 vCPUs (AMD EPYC).", "PBEsol relaxation of an element's crystal in our DFT code (2 atoms): 12 s on 8 vCPUs (AMD EPYC).", "RPBE relaxation of an element's crystal in our DFT code (2 atoms): 13 s on 8 vCPUs (AMD EPYC).", "searches for lower electronic states, and single points in r²SCAN, PBEsol and RPBE, in our DFT code, 2 runs (100 atoms): 41 to 43 s each on one H200."]}